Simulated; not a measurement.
{"formula": "Na2MgGeBr6", "space_group": "R3", "property": "Bader charges", "method": {"name": "r²SCAN+rVV10, with Bader's analysis of the density", "program": "our DFT code", "known_error": "In our tests on over 100 crystals, our DFT code's and VASP's mean charges of an element differed by 0.01 e in the median, and by about 0.3 e at most, in perchlorates, where our DFT code's match a calculation with all the electrons."}, "notes": ["A Bader charge is not an oxidation state: in a salt it's usually smaller, and in an alloy it also counts how the atoms share the space.", "Our own script averages the atoms' charges, and gives any maximum of the density on a bond between two like atoms of a non-metal or metalloid to those atoms.", "The remaining notes are on the crystal's structure and ground state.", "The gap of a halide in r²SCAN+rVV10 is typically 25 to 35% too narrow, by our tests."], "values": {"mean_charges_e": {"Na": 0.87, "Mg": 1.71, "Ge": 1.04, "Br": -0.75}, "mean_basin_volumes_Å3": {"Na": 9.5, "Mg": 6.1, "Ge": 17.9, "Br": 38.6}}, "structure": {"cell": {"a": 7.103, "c": 18.95}, "sites": [["Na", "3a", 0, 0, 0], ["Na", "3a", 0, 0, 0.4944], ["Mg", "3a", 0, 0, 0.6949], ["Ge", "3a", 0, 0, 0.1968], ["Br", "9b", 0.002, 0.3695, 0.4339], ["Br", "9b", 0.0449, 0.695, 0.2709]], "relaxed_in": "r²SCAN+rVV10", "starting_structure": "a calculated one from the Alexandria database"}, "ground_state": {"method": "r²SCAN+rVV10", "program": "our DFT code", "energy_above_hull_meV_per_atom": 44, "magnetic_order": "none"}, "run_times": {"this_property": ["Our DFT code, r²SCAN+rVV10 single point with Bader charges (10 atoms, 162 k-points): 54 s on 4 vCPUs (Intel Xeon)."]}}